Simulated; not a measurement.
{"formula": "ZrFeCoGa", "space_group": "F-43m", "property": "band gap", "method": {"name": "HSE06, without phonons or spin–orbit coupling", "program": "dft", "known_error": "In our tests HSE06 closed several narrow gaps, of up to 0.3 eV, and an optical one of 0.75 eV. A zero can also be false where the real crystal has a lower symmetry."}, "notes": ["The remaining notes are on the crystal's structure and ground state.", "r²SCAN puts the magnetic metals Cr, Fe and Co too low in energy beside many of their compounds, so one that has been made can seem unstable, most of all where that element is among its competing phases.", "r²SCAN can give a metal moments that are too large, or that the real one lacks, and can choose the wrong order."], "caution": "The crystal's structure or ground state is in some doubt; see the notes after the results.", "structure": {"cell": {"a": 6.098}, "sites": [["Zr", "4a", 0, 0, 0], ["Fe", "4c", 0.25, 0.25, 0.25], ["Co", "4d", 0.75, 0.75, 0.75], ["Ga", "4b", 0.5, 0.5, 0.5]], "relaxed_in": "r²SCAN", "starting_structure": "a calculated one from the Open Quantum Materials Database"}, "values": {"band_gap_eV": 0.0}, "ground_state": {"method": "r²SCAN", "program": "dft", "energy_above_hull_meV_per_atom": 220, "band_gap_eV": 0.0, "magnetic_order": "antiferromagnetic"}, "notes_on_the_results": {"notes": ["HSE06's result is from a start with a U on the d or f orbitals (but none in the result), which ends 18 meV per atom below the usual start, with no atom moved.", "The remaining notes are on the crystal's structure and ground state.", "In its magnetic order, a distortion strains the crystal by up to 2.2%, which is averaged out in the structure that is given."]}, "run_times": {"this_property": ["HSE06 single point with band energies, 2 runs (8 atoms, 180 k-points, bands at 5 k-points, spin-polarised): 7.5 to 8.6 min each on 16 vCPUs (Intel Xeon).", "HSE06 single point (8 atoms, 180 k-points, spin-polarised): 2.9 min on 16 vCPUs (Intel Xeon).", "Together these used 5.1 vCPU-hours."]}}